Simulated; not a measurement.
{"series": "Ions by the loss of Cp from MCp(CO)(SMe2), in the gas", "what_changes": "the central atom, M", "about": "These values are gathered from the members' own records, and the series may have further members that aren't given here. A pair of members is compared in the methods that have both. The methods disagree on it if two put it in opposite orders, each by more than any stated margin, and it's otherwise too close to tell if one is within that margin. Signs are counted likewise. A percentage is null where the mean size is within the margin. Agreement between methods doesn't show that they're right.", "quantities": [{"quantity": "the threshold at 0 K of dissociative attachment, with the electron on what is lost, in eV", "methods_and_checks": ["A threshold is the least energy that an electron has to bring for the parts at rest, with no barrier or resonance calculated, and a negative one means that the step gives out energy. Single points in PySCF, in a triple-zeta basis with diffuse functions (quadruple zeta for CCSD(T)), on ωB97X-D3(BJ) structures, with a shared spin–orbit shift and, unless the value is vertical, zero-point energy. A member may never have been made. Each ion has the lowest form that any start reached. Other isomers weren't searched for, and may lie lower. Thresholds of attachment aren't checked against measurements."], "members": [{"member": "e⁻ + MnCp(CO)(SMe2) → Mn(CO)(SMe2) + Cp⁻", "note": "In the reference determinant of B2GP-PLYP-D3(BJ), MnCp(CO)(SMe2) is a mixture of spins (⟨S²⟩ is 2.57, against 2.00 for a pure triplet), which makes B2GP-PLYP-D3(BJ) less sure. In ωB97M-V, Mn(CO)(SMe2) is a mixture of spins (⟨S²⟩ is 4.19, against 3.75 for a pure quartet), and no energy is corrected for that.", "ωB97M-V": 2.0, "PBE0-D3(BJ)": 1.8, "r²SCAN-D4": 2.0, "B2GP-PLYP-D3(BJ)": 2.19}, {"member": "e⁻ + CoCp(CO)(SMe2) → Co(CO)(SMe2) + Cp⁻", "note": "The double hybrid lies 1.18 eV outside the other functionals' range for this value. Either side may be wrong, as where one determinant describes a species badly. The triplet of CoCp(CO)(SMe2) lies too close to its singlet to be sure of its spin. Its own record has more doubts.", "ωB97M-V": 1.27, "PBE0-D3(BJ)": 1.3, "r²SCAN-D4": 1.7, "B2GP-PLYP-D3(BJ)": 2.87}, {"member": "e⁻ + RhCp(CO)(SMe2) → Rh(CO)(SMe2) + Cp⁻", "ωB97M-V": 1.46, "PBE0-D3(BJ)": 1.59, "r²SCAN-D4": 1.75, "B2GP-PLYP-D3(BJ)": 1.81}, {"member": "e⁻ + IrCp(CO)(SMe2) → Ir(CO)(SMe2) + Cp⁻", "ωB97M-V": 1.73, "PBE0-D3(BJ)": 1.84, "r²SCAN-D4": 1.82, "B2GP-PLYP-D3(BJ)": 1.98}], "agreement": {"margin": 0.05, "all methods": {"on_each_member's_sign": {"agree": 4, "disagree": 0}, "on_each_pair's_order": {"agree": 2, "disagree": 3, "too_close_to_tell": 1}}, "PBE0-D3(BJ) against ωB97M-V": {"on_each_member's_sign": {"agree": 4, "disagree": 0}, "on_each_pair's_order": {"agree": 5, "disagree": 0, "too_close_to_tell": 1}, "mean_difference": 0.0175, "mean_absolute_difference_as_percent_of_the_mean_size": 7.3, "mean_absolute_difference_in_changes_between_members_as_percent_of_their_mean_size": 43.5}, "r²SCAN-D4 against ωB97M-V": {"on_each_member's_sign": {"agree": 4, "disagree": 0}, "on_each_pair's_order": {"agree": 5, "disagree": 0, "too_close_to_tell": 1}, "mean_difference": 0.203, "mean_absolute_difference_as_percent_of_the_mean_size": 12.5, "mean_absolute_difference_in_changes_between_members_as_percent_of_their_mean_size": 60.6}, "B2GP-PLYP-D3(BJ) against ωB97M-V": {"on_each_member's_sign": {"agree": 4, "disagree": 0}, "on_each_pair's_order": {"agree": 3, "disagree": 3}, "mean_difference": 0.598, "mean_absolute_difference_as_percent_of_the_mean_size": 37.0, "mean_absolute_difference_in_changes_between_members_as_percent_of_their_mean_size": 176.0}}}, {"quantity": "the threshold at 0 K of dissociative ionisation, in eV", "methods_and_checks": ["A threshold is the least energy that an electron has to bring for the parts at rest, with no barrier or resonance calculated, and a negative one means that the step gives out energy. Single points in PySCF, in a triple-zeta basis with diffuse functions (quadruple zeta for CCSD(T)), on ωB97X-D3(BJ) structures, with a shared spin–orbit shift and, unless the value is vertical, zero-point energy. A member may never have been made. Each ion has the lowest form that any start reached. Other isomers weren't searched for, and may lie lower. The check that follows covers only the members that are marked as within it. On 16 measured thresholds of dissociative ionisation (of halomethanes, three hydrides and three carbonyls), ωB97M-V is off by a mean of 0.25 eV (2.1%), which passes the limit of 3% that was set beforehand, as do its trends."], "members": [{"member": "e⁻ + MnCp(CO)(SMe2) → Mn(CO)(SMe2)⁺ + Cp + 2 e⁻", "note": "In the reference determinant of B2GP-PLYP-D3(BJ), MnCp(CO)(SMe2) is a mixture of spins (⟨S²⟩ is 2.57, against 2.00 for a pure triplet), which makes B2GP-PLYP-D3(BJ) less sure. In the reference determinant of B2GP-PLYP-D3(BJ), Mn(CO)(SMe2)⁺ is a mixture of spins (⟨S²⟩ is 6.50, against 6.00 for a pure quintet), which makes B2GP-PLYP-D3(BJ) less sure.", "ωB97M-V": 8.83, "PBE0-D3(BJ)": 8.75, "r²SCAN-D4": 9.31, "B2GP-PLYP-D3(BJ)": 8.92}, {"member": "e⁻ + CoCp(CO)(SMe2) → Co(CO)(SMe2)⁺ + Cp + 2 e⁻", "note": "The triplet of CoCp(CO)(SMe2) lies too close to its singlet to be sure of its spin.", "ωB97M-V": 8.68, "PBE0-D3(BJ)": 8.74, "r²SCAN-D4": 9.52, "B2GP-PLYP-D3(BJ)": 9.85}, {"member": "e⁻ + RhCp(CO)(SMe2) → Rh(CO)(SMe2)⁺ + Cp + 2 e⁻", "note": "The triplet of Rh(CO)(SMe2)⁺ lies too close to its singlet to be sure of its spin.", "ωB97M-V": 10.03, "PBE0-D3(BJ)": 10.01, "r²SCAN-D4": 10.09, "B2GP-PLYP-D3(BJ)": 10.52}, {"member": "e⁻ + IrCp(CO)(SMe2) → Ir(CO)(SMe2)⁺ + Cp + 2 e⁻", "note": "The triplet of Ir(CO)(SMe2)⁺ lies too close to its singlet to be sure of its spin.", "ωB97M-V": 10.96, "PBE0-D3(BJ)": 10.88, "r²SCAN-D4": 10.79, "B2GP-PLYP-D3(BJ)": 11.23}], "agreement": {"margin": 0.05, "all methods": {"on_each_member's_sign": {"agree": 4, "disagree": 0}, "on_each_pair's_order": {"agree": 5, "disagree": 1}}, "PBE0-D3(BJ) against ωB97M-V": {"on_each_member's_sign": {"agree": 4, "disagree": 0}, "on_each_pair's_order": {"agree": 5, "disagree": 0, "too_close_to_tell": 1}, "mean_difference": -0.03, "mean_absolute_difference_as_percent_of_the_mean_size": 0.6, "mean_absolute_difference_in_changes_between_members_as_percent_of_their_mean_size": 6.0}, "r²SCAN-D4 against ωB97M-V": {"on_each_member's_sign": {"agree": 4, "disagree": 0}, "on_each_pair's_order": {"agree": 5, "disagree": 1}, "mean_difference": 0.302, "mean_absolute_difference_as_percent_of_the_mean_size": 4.0, "mean_absolute_difference_in_changes_between_members_as_percent_of_their_mean_size": 42.9}, "B2GP-PLYP-D3(BJ) against ωB97M-V": {"on_each_member's_sign": {"agree": 4, "disagree": 0}, "on_each_pair's_order": {"agree": 5, "disagree": 1}, "mean_difference": 0.505, "mean_absolute_difference_as_percent_of_the_mean_size": 5.2, "mean_absolute_difference_in_changes_between_members_as_percent_of_their_mean_size": 43.0}}}, {"quantity": "the threshold at 0 K of dissociative attachment, with the electron on what remains, in eV", "methods_and_checks": ["A threshold is the least energy that an electron has to bring for the parts at rest, with no barrier or resonance calculated, and a negative one means that the step gives out energy. Single points in PySCF, in a triple-zeta basis with diffuse functions (quadruple zeta for CCSD(T)), on ωB97X-D3(BJ) structures, with a shared spin–orbit shift and, unless the value is vertical, zero-point energy. A member may never have been made. Each ion has the lowest form that any start reached. Other isomers weren't searched for, and may lie lower. Thresholds of attachment aren't checked against measurements."], "members": [{"member": "e⁻ + MnCp(CO)(SMe2) → Mn(CO)(SMe2)⁻ (rearranged) + Cp", "note": "Mn(CO)(SMe2)⁻ has 1 stretched or broken S–C bond (3.80 Å) and 1 new Mn–C contact at a bonding distance (2.13 Å). So this value isn't comparable with an intact ion's. In the reference determinant of B2GP-PLYP-D3(BJ), MnCp(CO)(SMe2) is a mixture of spins (⟨S²⟩ is 2.57, against 2.00 for a pure triplet), which makes B2GP-PLYP-D3(BJ) less sure. In ωB97M-V, Mn(CO)(SMe2)⁻ is a mixture of spins (⟨S²⟩ is 6.62, against 6.00 for a pure quintet), and no energy is corrected for that.", "ωB97M-V": 0.52, "PBE0-D3(BJ)": 0.54, "r²SCAN-D4": 0.84, "B2GP-PLYP-D3(BJ)": 0.63}, {"member": "e⁻ + CoCp(CO)(SMe2) → Co(CO)(SMe2)⁻ (rearranged) + Cp", "note": "Co(CO)(SMe2)⁻ has 1 stretched or broken C–S bond (4.01 Å) and 1 new Co–C contact at a bonding distance (2.05 Å). So this value isn't comparable with an intact ion's. That form came from a start with a ligand already split, which anions with most other ligands didn't have. The double hybrid lies 0.66 eV outside the other functionals' range for this value. Either side may be wrong, as where one determinant describes a species badly. The triplet of CoCp(CO)(SMe2) lies too close to its singlet to be sure of its spin. Its own record has more doubts.", "ωB97M-V": 0.72, "PBE0-D3(BJ)": 0.77, "r²SCAN-D4": 1.04, "B2GP-PLYP-D3(BJ)": 1.7}, {"member": "e⁻ + RhCp(CO)(SMe2) → Rh(CO)(SMe2)⁻ (rearranged) + Cp", "note": "Rh(CO)(SMe2)⁻ has 1 stretched or broken C–S bond (3.43 Å) and 1 new Rh–C contact at a bonding distance (2.02 Å). So this value isn't comparable with an intact ion's. That form came from a start with a ligand already split, which anions with most other ligands didn't have.", "ωB97M-V": 1.03, "PBE0-D3(BJ)": 1.01, "r²SCAN-D4": 0.81, "B2GP-PLYP-D3(BJ)": 1.08}, {"member": "e⁻ + IrCp(CO)(SMe2) → Ir(CO)(SMe2)⁻ (rearranged) + Cp", "note": "Ir(CO)(SMe2)⁻ has 1 stretched or broken C–S bond (3.74 Å) and 1 new Ir–C contact at a bonding distance (2.04 Å). So this value isn't comparable with an intact ion's. That form came from a start with a ligand already split, which anions with most other ligands didn't have.", "ωB97M-V": 1.0, "PBE0-D3(BJ)": 0.94, "r²SCAN-D4": 0.66, "B2GP-PLYP-D3(BJ)": 1.0}], "agreement": {"margin": 0.05, "all methods": {"on_each_member's_sign": {"agree": 4, "disagree": 0}, "on_each_pair's_order": {"agree": 1, "disagree": 3, "too_close_to_tell": 2}}, "PBE0-D3(BJ) against ωB97M-V": {"on_each_member's_sign": {"agree": 4, "disagree": 0}, "on_each_pair's_order": {"agree": 5, "disagree": 0, "too_close_to_tell": 1}, "mean_difference": -0.0025, "mean_absolute_difference_as_percent_of_the_mean_size": 4.6, "mean_absolute_difference_in_changes_between_members_as_percent_of_their_mean_size": 20.4}, "r²SCAN-D4 against ωB97M-V": {"on_each_member's_sign": {"agree": 4, "disagree": 0}, "on_each_pair's_order": {"agree": 1, "disagree": 3, "too_close_to_tell": 2}, "mean_difference": 0.02, "mean_absolute_difference_as_percent_of_the_mean_size": 36.7, "mean_absolute_difference_in_changes_between_members_as_percent_of_their_mean_size": 139.2}, "B2GP-PLYP-D3(BJ) against ωB97M-V": {"on_each_member's_sign": {"agree": 4, "disagree": 0}, "on_each_pair's_order": {"agree": 3, "disagree": 2, "too_close_to_tell": 1}, "mean_difference": 0.285, "mean_absolute_difference_as_percent_of_the_mean_size": 34.9, "mean_absolute_difference_in_changes_between_members_as_percent_of_their_mean_size": 165.7}}}]}